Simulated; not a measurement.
{"step": "C2H5* → CH3* + CH2*", "face": "IrSi(011)", "about": "Part of a network of reactions for the thermal atomic layer deposition of IrSi on itself. The slab was cut from the crystal at rev-vdW-DF2's lattice (a = 5.556, b = 3.295, c = 6.265 Å), and is 7.4 Å thick, with its lowest 50% of atoms held and Si outermost. In rev-vdW-DF2 it had the lowest surface energy, by only 1 to 3%, of 38 endings of 9 low-index faces that aren't polar, each in its smallest cell, at chemical potentials midway between those of the film's equilibria with its two neighbouring solids. In rev-vdW-DF2's tests of this slab with Cl, CO and an adatom, a finer k-mesh than the energies' moved an energy of adsorption by up to 0.03 eV (1.6%), and more held layers by 0.07 eV (4.1%), where the percentages are of those energies' mean size.", "method": "Plane-wave PAW DFT in our DFT code. rev-vdW-DF2 made the structures and vibrations, from starts that learned potentials proposed, and r²SCAN+rVV10, optB88-vdW and RPBE are single points on those structures. optB88-vdW is close kin to rev-vdW-DF2, so their agreement shows little, and RPBE has no dispersion, so it binds large fragments too weakly. A star marks what is adsorbed. Each fragment is alone in its cell on a clean face, where a film that grows is crowded and rough. Energies are electronic, with no zero-point energy unless they say so. The slab is Ir48Si48, with its lowest 48 atoms held, in a cell of 1.57 nm² by 25 Å, with a dipole correction. Its k-mesh is 2×2 shifted for structures and 2×2 shifted for energies, which are extrapolated from a Gaussian smearing of 0.2 eV. Each energy had a search for lower electronic states. rev-vdW-DF2's also tested for a magnet, and the other methods have spin only where it found one. Wavenumbers are with the slab held still, so by the reduced mass the stretch of a bond to one of its atoms is too low, by up to about half where that atom is much the lighter. Reactants and products are each at their lowest found, and apart, from runs that aren't among those timed here. Atoms count as bonded within 1.22 times the sum of their covalent radii plus 0.1 Å, and hollows of different stacking aren't told apart.", "search": "The learned potential PET-MAD began 18 scans and 40 guesses with the bonds half made, and refined the lowest, which it also tried at 24 other places. Another learned potential climbed from 32 copies of the lowest tops. DFT tried 2 of the lowest paths, and a lower one may exist. Moves between sites and conformers are taken to be faster than the step. One calculator jumped between all these structures, which is the likely cause of any warning on its trajectory's energy.", "known_errors": ["Against 15 barriers of small molecules on Ru, Rh, Ir and NiAl, derived from measurements (three are those of functionals that match molecular beams, one of them RPBE), the mean absolute error was 0.41 eV (46% of the mean size) in rev-vdW-DF2, 0.50 (55%) in r²SCAN+rVV10, 0.35 (39%) in optB88-vdW and 0.16 (18%) in RPBE. On average rev-vdW-DF2 put the 7 from the gas 0.56 eV (77%) too low, the 5 splittings on the surface 0.29 eV (31%) too low and the 3 recombinations 0.28 eV (22%) too high. In rev-vdW-DF2, 29 differences between them of over 0.2 eV (0.87 on average) were 58% off, and 86% had the right sign. So rev-vdW-DF2 missed our pass mark (0.2 eV and 25%, with differences under 50% off and 85% right in sign). RPBE met it. Trends between faces are barely tested. No measured case had a halogen, a precursor or a large ligand, or was on Mo or a silicide.", "A random 162 steps were searched again on PET-MAD alone, about three times as hard and from another seed. In rev-vdW-DF2 its top was over 0.1 eV lower (about 14% of a typical barrier) in 24, and that much higher in 11. Only 10 of the lower ones were converged saddles that lead to the products, and those were at most 0.5 eV lower.", "As a test of the program alone, VASP made r²SCAN+rVV10 single points on the same structures for 1099 steps of smaller fragments without spin. Its barriers differed from our DFT code's by a mean 0.004 eV (0.6% of their mean size), and by at most 0.03."], "outcome": "The top is a saddle that was converged on DFT's forces, with a negative curvature along its mode. DFT relaxations from its two sides gave the structures before and after it. Those could stop at 0.05 eV/Å, so either may be a shelf and no true minimum.", "top_above_the_reactants_eV": {"rev-vdW-DF2": 1.97, "r²SCAN+rVV10": 2.0, "optB88-vdW": 2.05, "RPBE": 2.13, "range": "0.16 eV, 8% of their mean size (0.08 eV without RPBE)"}, "reaction_energy_eV": {"rev-vdW-DF2": 0.1, "r²SCAN+rVV10": -0.09, "optB88-vdW": 0.22, "RPBE": 0.24, "range": "0.33 eV, 203% of their mean size (0.31 eV without RPBE)", "signs": "differ"}, "rates": {"about": "By transition-state theory, at kT/h over the highest in free energy of the top and the two sides, with no tunnelling, diffusion or count of equivalent paths. Where two fragments meet, a constant is per site, and is to be multiplied by both coverages. The adsorbate's atoms vibrate harmonically on a rigid slab, with imaginary modes and those under 50 cm⁻¹ raised to that, which understates the entropy of what is loosely bound.", "°C": [200, 300, 400], "forward": {"rev-vdW-DF2_zero_point_change_to_the_top_eV": -0.08, "rev-vdW-DF2_prefactor_over_the_top_at_300_°C_per_s": "2.2e+12", "log10_rate_constant_per_s": {"rev-vdW-DF2": [-7.8, -4.2, -1.7], "r²SCAN+rVV10": [-8.2, -4.5, -2.0], "optB88-vdW": [-8.6, -4.9, -2.3], "RPBE": [-9.5, -5.6, -2.9], "range": [1.7, 1.4, 1.2], "range_without_RPBE": [0.8, 0.7, 0.6]}}, "backward": {"rev-vdW-DF2_zero_point_change_to_the_top_eV": -0.01, "rev-vdW-DF2_prefactor_over_the_top_at_300_°C_per_s": "4.9e+12", "log10_rate_constant_per_s": {"rev-vdW-DF2": [-7.2, -3.7, -1.2], "r²SCAN+rVV10": [-9.5, -5.6, -2.9], "optB88-vdW": [-6.8, -3.4, -1.0], "RPBE": [-7.4, -3.9, -1.4], "range": [2.7, 2.2, 1.9], "range_without_RPBE": [2.7, 2.2, 1.9]}}}, "in_rev-vdW-DF2": {"apart": {"C2H5*": "C to 1 Si", "CH2*": "C to 1 Ir and 1 Si", "CH3*": "C to 1 Si"}, "along_the_path": {"before": {"eV_against_the_top_on_the_structures_mesh": -1.14, "parting_C1–C4_Å": 1.52, "bonded": "C to 1 Ir"}, "top": {"eV_against_the_top_on_the_structures_mesh": 0.0, "parting_C1–C4_Å": 2.06, "bonded": "C to 1 Ir and 1 Si; C to 1 Si"}, "after": {"eV_against_the_top_on_the_structures_mesh": -1.63, "parting_C1–C4_Å": 3.26, "bonded": "C to 2 Ir; C to 1 Si"}}, "at_the_top": {"bonds_to_the_slab_Å": {"C1–Ir(s)": [2.06], "C1–Si(s)": [2.17], "C4–Si(s)": [2.1]}, "own_bonds_Å": {"C1–H2": 1.09, "C1–H3": 1.1, "C4–H5": 1.09, "C4–H6": 1.11, "C4–H7": 1.09}, "bader_charge_e": -0.47, "bader_charges_e": {"C1": -0.31, "H2": 0.07, "H3": 0.06, "C4": -0.45, "H5": 0.06, "H6": 0.07, "H7": 0.05}, "work_function_eV": {"clean": 4.95, "with_it": 4.47}, "d_band_centre_of_the_bonded_atoms_when_clean_eV": -2.08, "largest_move_of_a_slab_atom_Å": 0.2, "wavenumbers_cm-1": "430i 124 137 182 201 364 518 708 762 807 971 1063 1199 1344 1379 1394 2898 2972 3013 3077 3086", "structure_Å": "C1 0.00 0.00 1.26; H2 0.53 0.54 2.05; H3 -1.08 -0.09 1.45; C4 0.53 -1.72 2.27; H5 -0.26 -1.46 2.99; H6 0.49 -2.82 2.16; H7 1.52 -1.43 2.61; Ir(s) 0.63 0.46 -0.65; Si(s) 0.44 -1.82 0.18"}}, "run_times": ["a search for a fragment's poses with the learned potential PET-MAD (103 atoms): 224 s on 16 vCPUs (AMD EPYC).", "a search for a step's saddles with the learned potential PET-MAD (103 atoms): 1,918 s on 16 vCPUs (Intel Xeon).", "rev-vdW-DF2 search for a saddle and its ends in our DFT code, with the learned potential PET-MAD choosing the steps (103 atoms): 1,506 s on 16 vCPUs (Intel Xeon).", "rev-vdW-DF2 relaxation of a slab in our DFT code (96 atoms): 55 s on 16 vCPUs (AMD EPYC).", "rev-vdW-DF2 single point on a slab in our DFT code, with a search for lower electronic states, 3 runs (96 to 103 atoms): 29 to 266 s each on 16 vCPUs (AMD EPYC).", "r²SCAN+rVV10 single point on a slab in our DFT code, with a search for lower electronic states, 2 runs (96 to 103 atoms): 116 to 143 s each on 16 vCPUs (AMD EPYC).", "optB88-vdW single point on a slab in our DFT code, with a search for lower electronic states, 2 runs (96 to 103 atoms): 31 to 159 s each on 16 vCPUs (AMD EPYC, Intel Xeon).", "RPBE single point on a slab in our DFT code, with a search for lower electronic states, 2 runs (96 to 103 atoms): 21 to 72 s each on 16 vCPUs (AMD EPYC).", "searches for saddles and their ends with a learned potential, and not DFT (103 atoms): 7 s on one shared H100.", "rev-vdW-DF2 force constants of an adsorbate by finite differences in our DFT code, 2 runs (103 atoms): 371 to 616 s each on 16 vCPUs (AMD EPYC)."]}